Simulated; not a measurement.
{"formula": "KCaInTe3", "space_group": "Cmcm", "property": "electric field gradients and quadrupole couplings", "method": {"name": "r²SCAN+rVV10", "program": "dft", "known_error": "In our tests on 74 crystals, 83 quadrupole couplings of various elements lay typically 10% from the measured ones, and within 25% four times in five, though small ones can be far off."}, "notes": ["The gradients are for atoms at rest. Vzz is the tensor's principal value of largest size. A coupling is the size of eQVzz/h, for the isotope's tabulated quadrupole moment Q (Stone, IAEA, INDC(NDS)-0833, 2021). A site's number counts its element's sites in the structure's order.", "Spin–orbit coupling is left out, which can move the gradients at and beside In and Te. In our tests it moved some heavy elements' by next to nothing, and Bi's in Bi₂Se₃ by over half.", "The remaining notes are on the crystal's structure and ground state.", "The gap in r²SCAN+rVV10 is typically 20 to 30% too narrow, by our tests.", "With spin–orbit coupling a gap in r²SCAN+rVV10 is usually too narrow, so it needn't be nearer the real one than the gap without."], "values": {"sites": {"K": {"Vzz_1e21_V_per_m2": 0.65, "asymmetry": 0.27, "isotope": "39K", "quadrupole_coupling_size_MHz": 0.952, "highest_NQR_line_MHz": 0.482}, "Ca": {"Vzz_1e21_V_per_m2": 1.77, "asymmetry": 0.14, "isotope": "43Ca", "quadrupole_coupling_size_MHz": 1.74, "highest_NQR_line_MHz": 0.373}, "In": {"Vzz_1e21_V_per_m2": -9.95, "asymmetry": 0.6, "Vzz_axis": "along c", "isotope": "115In", "quadrupole_coupling_size_MHz": 186, "highest_NQR_line_MHz": 30.0}, "Te1": {"Vzz_1e21_V_per_m2": -28.8, "asymmetry": 0.77}, "Te2": {"Vzz_1e21_V_per_m2": 43.2, "asymmetry": 0.04}}}, "structure": {"cell": {"a": 4.501, "b": 15.586, "c": 12.14}, "sites": [["K", "4c", 0, 0.2464, 0.25], ["Ca", "4a", 0, 0, 0], ["In", "4c", 0, 0.5397, 0.25], ["Te", "4c", 0, 0.9245, 0.25], ["Te", "8f", 0, 0.3633, 0.5615]], "relaxed_in": "r²SCAN+rVV10", "starting_structure": "a calculated one from the Open Quantum Materials Database"}, "ground_state": {"method": "r²SCAN+rVV10", "program": "dft", "energy_above_hull_meV_per_atom": 47, "magnetic_order": "none"}, "notes_on_the_results": {"notes": ["By Löwdin's projections, In's p orbital along the axis of Vzz holds 0.67 electrons, and the two across it 0.60 each on average. These counts move charge from anions to cations, so they compare only between sites with like neighbours, and to about 0.03 electron. In our tests an imbalance of under 0.2 electron followed the gradient poorly."]}, "run_times": {"this_property": ["r²SCAN+rVV10 single point with electric field gradients (12 atoms, 96 k-points): 37 s on 4 vCPUs (Intel Xeon).", "r²SCAN+rVV10 single point (12 atoms, 96 k-points): 56 s on 4 vCPUs (Intel Xeon).", "Together these used 6.2 vCPU-minutes."]}}